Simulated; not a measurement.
{"formula": "Ra2US4", "space_group": "Pbam", "property": "magnetic ground state among collinear orders", "method": {"name": "r²SCAN+rVV10", "program": "dft", "known_error": "On compounds of Ce, Yb and the actinides in our tests, it told rightly whether a magnet has a net moment or is an antiferromagnet in 29 of 41, and gave moments to 30 of 43 that have no magnetic order."}, "notes": ["The moments are spins alone, and a site's is that within a sphere whose radius is about 0.4 of its atom's shortest bond.", "A label such as S1 counts that element's sites, in the structure's order.", "The values with spin–orbit coupling rest on a further run, with no atom moved and the spins started along c. All the others leave it out. A small change in an actinide's spin doesn't show that the coupling matters little.", "Nearly all the compounds of Ra from which the hull is built are copies of like elements' compounds, so a missing competing phase is likelier than usual.", "A partly filled 5f shell has several states in r²SCAN, and a calculation can end in one that is up to 0.1 eV per atom above the lowest, with another gap and another ranking of the magnetic orders.", "The moments on uranium are the spins alone, without the orbital moment, which opposes the spin and is usually as large or larger. The real moments on uranium, and their order, may be quite different, or they may vanish.", "r²SCAN puts the filled 5f levels of uranium too high and the empty ones too low, so the real gap may be much wider than r²SCAN's.", "With spin–orbit coupling a gap in r²SCAN+rVV10 is usually too narrow, so it needn't be nearer the real one than the gap without."], "caution": "Some of these results are doubtful; see the notes after them.", "structure": {"cell": {"a": 7.909, "b": 12.601, "c": 4.369}, "sites": [["Ra", "4g", 0.0763, 0.3216, 0], ["U", "2b", 0, 0, 0.5], ["S", "4g", 0.209, 0.0521, 0], ["S", "4h", 0.1326, 0.8073, 0.5]], "relaxed_in": "r²SCAN+rVV10", "starting_structure": "a guess, made by putting other elements into another crystal's structure, with its cell estimated from like compounds, by learned potentials and a fit to DFT's volumes"}, "values": {"magnetic_order": "ferromagnetic", "kind_of_order_is_decided_in_this_method": false, "net_moment_μB_per_formula_unit": 2.0, "magnetisation_T": 0.11, "site_moments_μB": {"U": 1.91, "S1": -0.04, "S2": -0.04}, "with_spin_orbit": {"sizes_of_spin_moments_μB": {"U": 1.79}, "net_spin_moment_μB_per_formula_unit": 1.9}, "without_it_on_the_same_k_points": {"sizes_of_spin_moments_μB": {"U": 1.91}, "net_spin_moment_μB_per_formula_unit": 2.0}, "list_of_orders": [{"order": "spins opposed in none of the U–U pairs at 4.37 Å and all at 7.44 Å", "energy_meV_per_magnetic_atom": -0.3}, {"order": "spins opposed in none of the U–U pairs at 4.37 Å and half at 7.44 Å", "energy_meV_per_magnetic_atom": 0.0}, {"order": "parallel spins", "energy_meV_per_magnetic_atom": 0}, {"order": "spins opposed in half of the U–U pairs at 4.37 Å and none at 7.44 Å", "energy_meV_per_magnetic_atom": 4.4}, {"order": "spins opposed in all of the U–U pairs at 4.37 Å and none at 7.44 Å", "energy_meV_per_magnetic_atom": 8.8}]}, "ground_state": {"method": "r²SCAN+rVV10", "program": "dft", "energy_above_hull_meV_per_atom": 25}, "notes_on_the_results": {"notes": ["By their coarse meshes of k-points, the list's energies can be several meV off.", "The magnetic order is undecided, since the lowest states are too close to rank with confidence. One of them has opposed spins and no net moment, and the values are for another.", "No state is clearly lower than this one, of those found from eight collinear starts. The list's distances and energies, per U, are from rougher runs with fewer k-points, on the structure relaxed from parallel spins. With the full k-points, and relaxed only where that promised a gain, the best other state lies 0.1 meV per U lower. That is so slight that parallel spins are shown by convention. In the rougher runs, an opposed order at −0.3 meV per U has a gap in r²SCAN+rVV10 that is 0.05 eV wider than parallel spins'. The list leaves out further states, from +9.2 up."]}}